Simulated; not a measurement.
{"formula": "Ga3Al", "space_group": "I4/mmm", "property": "electric field gradients and quadrupole couplings", "method": {"name": "r²SCAN", "program": "dft", "known_error": "In our tests on 74 crystals, 83 quadrupole couplings of various elements lay typically 10% from the measured ones, and within 25% four times in five, though small ones can be far off."}, "notes": ["The gradients are for atoms at rest. Vzz is the tensor's principal value of largest size. A coupling is the size of eQVzz/h, for the isotope's tabulated quadrupole moment Q (Stone, IAEA, INDC(NDS)-0833, 2021). A site's number counts its element's sites in the structure's order."], "caution": "Some of these results are doubtful; see the notes after them.", "values": {"sites": {"Ga1": {"Vzz_1e21_V_per_m2": 4.43, "asymmetry": 0.0, "isotope": "69Ga", "quadrupole_coupling_size_MHz": 18.3, "highest_NQR_line_MHz": 9.16}, "Ga2": {"Vzz_1e21_V_per_m2": 0.82, "asymmetry": 0.0, "isotope": "69Ga", "quadrupole_coupling_size_MHz": 3.41, "highest_NQR_line_MHz": 1.7}, "Al": {"Vzz_1e21_V_per_m2": 0.52, "asymmetry": 0.0, "Vzz_axis": "along c", "isotope": "27Al", "quadrupole_coupling_size_MHz": 1.84, "highest_NQR_line_MHz": 0.551}}}, "structure": {"cell": {"a": 3.971, "c": 8.714}, "sites": [["Ga", "2a", 0, 0, 0], ["Ga", "4d", 0, 0.5, 0.25], ["Al", "2b", 0, 0, 0.5]], "relaxed_in": "r²SCAN", "starting_structure": "a calculated one from the Open Quantum Materials Database"}, "ground_state": {"method": "r²SCAN", "program": "dft", "energy_above_hull_meV_per_atom": 128, "magnetic_order": "none"}, "notes_on_the_results": {"notes": ["By Löwdin's projections, Al's p orbital along the axis of Vzz holds 0.58 electrons, and the two across it 0.60 each on average. These counts move charge from anions to cations, so they compare only between sites with like neighbours, and to about 0.03 electron. In our tests an imbalance of under 0.2 electron followed the gradient poorly.", "At Ga1 and Ga2, a coarser mesh of k-points may change the gradient by up to a quarter, or by 0.04 × 10²¹ V/m² where it is small."]}, "run_times": {"this_property": ["r²SCAN single point with electric field gradients (4 atoms, 16,000 k-points): 13 s on 16 vCPUs (Intel Xeon).", "r²SCAN single point with electric field gradients (4 atoms, 6,615 k-points): 31 s on 4 vCPUs (Intel Xeon).", "r²SCAN single point (4 atoms, 3,200 k-points): 17 s on 4 vCPUs (Intel Xeon).", "Together these used 6.7 vCPU-minutes."]}}